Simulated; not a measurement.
{"formula": "Sc6CoRh5", "space_group": "Cmmm", "property": "Bader charges", "method": {"name": "r²SCAN, with Bader's analysis of the density", "program": "our DFT code", "known_error": "In our tests on over 100 crystals, our DFT code's and VASP's mean charges of an element differed by 0.01 e in the median, and by about 0.3 e at most, in perchlorates, where our DFT code's match a calculation with all the electrons."}, "notes": ["Sites are numbered by element in the order of the structure's list, and are given only where an element's atoms differ by 0.05 e or more.", "A Bader charge is not an oxidation state: in a salt it's usually smaller, and in an alloy it also counts how the atoms share the space.", "Our own script averages the atoms' charges, and gives any maximum of the density on a bond between two like atoms of a non-metal or metalloid to those atoms.", "Electrons between the atoms, as in an electride, count as an atom's unless the density has a maximum there.", "The remaining notes are on the crystal's structure and ground state.", "r²SCAN puts the magnetic metals Cr, Fe and Co too low in energy beside many of their compounds, so one that has been made can seem unstable, most of all where that element is among its competing phases.", "r²SCAN can give a metal moments that are too large, or that the real one lacks, and can choose the wrong order."], "values": {"mean_charges_e": {"Sc": 1.55, "Co": -1.11, "Rh": -1.64}, "charges_of_unlike_sites_e": {"Rh1": -1.7, "Rh2": -1.72, "Rh3": -1.53}, "mean_basin_volumes_Å3": {"Sc": 10.2, "Co": 19.0, "Rh": 23.3}}, "structure": {"cell": {"a": 4.525, "b": 13.575, "c": 6.41}, "sites": [["Sc", "4k", 0, 0, 0.2465], ["Sc", "8n", 0, 0.3347, 0.248], ["Co", "2b", 0.5, 0, 0], ["Rh", "2c", 0.5, 0, 0.5], ["Rh", "4i", 0, 0.1663, 0], ["Rh", "4j", 0, 0.1672, 0.5]], "relaxed_in": "r²SCAN", "starting_structure": "a calculated one from the Alexandria database"}, "ground_state": {"method": "r²SCAN", "program": "our DFT code", "energy_above_hull_meV_per_atom": 3, "magnetic_order": "ferromagnetic"}, "run_times": {"this_property": ["Our DFT code, r²SCAN single point with Bader charges (12 atoms, 432 k-points, spin-polarised): 46 s on 16 vCPUs (AMD EPYC)."]}}